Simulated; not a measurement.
{"formula": "Se2O2F2", "space_group": "C2", "property": "refractive index and optical absorption", "method": {"name": "r²SCAN+rVV10 by independent particles, moved to HSE06's gap, without excitons, local fields, phonons or spin–orbit coupling", "program": "dft", "known_error": "In our tests on 54 crystals with direct gaps over 1.2 eV, it missed the refractive index measured below the gap by 3% on average, while Abbe numbers were about a quarter too high, and absorption near the edge was often only half the measured."}, "notes": ["Local fields would lower the index and the absorption most for light polarised perpendicular to its layers. In our tests on four layered semiconductors, that index less the one within the layers was 0.2 to 0.6 too high, so a large birefringence may be half the real one, and a small one many times too small or of the wrong sign.", "The onsets share the error of HSE06's gap. In our tests on 150 semiconductors to which it gave 1 to 4 eV, HSE06 missed the measured gap by 0.3 eV on average, and was up to about 1 eV too narrow in ionic ones.", "Coordinates of k are in the reciprocal axes of the conventional cell.", "The remaining notes are on the crystal's structure and ground state.", "The gap in r²SCAN+rVV10 is typically 20 to 30% too narrow, by our tests."], "values": {"refractive_index_at_long_wavelengths": 2.17, "electronic_permittivity": 4.71, "refractive_index_at_589_nm": 2.45, "refractive_index_at_589_nm_by_polarisation": {"along b": 2.03, "along c": 2.14, "perpendicular to the bc plane": 3.04}, "birefringence_at_long_wavelengths": 0.486, "birefringence_at_589_nm": 1.005, "abbe_number": null, "onset_of_direct_absorption_at_1_per_μm_eV": 2.3, "onset_above_band_gap_eV": 0.0, "onset_of_direct_absorption_at_10_per_μm_eV": 2.63, "direct_absorption_at_589_nm_per_μm": 0, "efficiency_of_an_ideal_solar_cell_0.5_μm_thick_by_direct_absorption_percent": 16.4}, "structure": {"cell": {"a": 7.662, "b": 4.371, "c": 6.544, "beta": 121.02}, "sites": [["Se", "4c", 0.1921, 0, 0.1719], ["O", "4c", 0.2331, 0.3478, 0.1058], ["F", "4c", 0.1096, 0.1377, 0.3673]], "relaxed_in": "r²SCAN+rVV10", "starting_structure": "a calculated one from the Alexandria database"}, "ground_state": {"method": "r²SCAN+rVV10", "program": "dft", "energy_above_hull_meV_per_atom": 122, "magnetic_order": "none"}, "notes_on_the_results": {"notes": ["Every transition is moved up by 0.65 eV, which makes the least direct gap 2.30 eV, as in HSE06. That is also its band gap.", "The transition across r²SCAN+rVV10's least direct gap, at the zone-boundary point k = (1, 0, −0.5), is allowed: its Kane energy 2|p|²/m is 1.63 eV, as a mean over polarisations.", "Some polarisation reaches 1 per μm at 2.30 eV, and at 2.99 eV all of them do, a spread of 0.69 eV. The first polarisation lies perpendicular to the bc plane and the last along b, 90° apart.", "Up to 9 eV, the mean ε₂, smoothed by 0.1 eV, has peaks of 4.9 at 3.5 eV, 4.9 at 6.3 eV and 3.6 at 8.1 eV.", "The mean index rises by 0.2721 from 656 to 486 nm, for an Abbe number of 5.3, which doesn't count, since the crystal absorbs at or near those wavelengths.", "Sunlight (AM1.5G) offers 9.0 mA/cm² above the band gap of 2.30 eV, of which a film 500 nm thick on a mirror, with no reflection at its front, absorbs 8.9. With only the radiative loss of a perfect absorber with that gap, a film's efficiency would be 16.4%."]}, "run_times": {"this_property": ["HSE06 single point (6 atoms, 96 k-points): 9 s on 16 vCPUs (Intel Xeon).", "r²SCAN+rVV10 single point with independent-particle optics (6 atoms, 196 k-points, 50 bands, k·p interpolation between the k-points): 34 s on 4 vCPUs (AMD EPYC).", "r²SCAN+rVV10 single point with independent-particle optics (6 atoms, 196 k-points, 1 k-point for the optics, 10 empty bands): 25 s on 4 vCPUs (AMD EPYC).", "Together these used 6.3 vCPU-minutes."]}}